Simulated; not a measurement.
{"material": "amorphous SiO₂/largely crystalline HfO₂ with an oxide layer of 75% Pb and 25% Ta", "family": "dipole layers between amorphous silica and largely crystalline hafnia", "design": {"dopant": "Pb", "codopant": "Ta", "share": 25}, "added_cations_1e14_per_cm2": {"Pb": 5.44, "Ta": 1.81}, "method": "Learned potentials made this structure. NEP89 quenched the two films, and PET-MAD relaxed them, and then, with every mass set to 25 u, melted the middle of the stack at 5000 K, held it at 3200 K for 4.5 ps, cooled it to 1400 K in 9 ps and then to 100 K, and relaxed it. r²SCAN at 500 eV (PAW, Γ point, dipole correction) then relaxed it for up to 12 steps, towards 0.12 eV/Å. Atoms tagged 0 stayed where the potentials put them, and those tagged 2 moved as one body. The undoped stacks' and crystalline oxides' values were calculated beforehand in the DFT code, with the same PAW files. A threshold shift is the vacuum step of a blank, which is the same stack with a layer of HfO₂, less this stack's.", "check_against_measurements": "This method missed its check: for six elements, differences between mean shifts were 0.32 V off, where 0.25 was allowed and predicting no change gives 0.44. That supports a large change's direction, and not its size. The other quantities are unchecked. No measured shift was compared for Pb.", "limits": "There is no silicon channel, gate metal or fixed charge, and the layer was put at the interface by hand. The potentials have no explicit long-range electrostatics. PET-MAD's energies favour large dipoles more than r²SCAN's do, so it probably exaggerates differences between layers. The slab's free faces can set its gap. The melt's height is fixed by an assumed volume for each oxide, which the added thickness mostly repeats.", "note": "This is one small glass. Its step scatters from glass to glass by 0.6 to 1.2 V, depending on the layer, so only the mean of many is a prediction. A state's shares are as the DFT code divides it among the atoms, and another division would give other shares.", "zero_of_the_shifts": "The blank only adds HfO₂ to HfO₂, which should shift nothing, yet its vacuum step lies 0.26 ± 0.05 V from that of the stack with no layer, for an unknown cause. So the zero of these shifts is unsure by about that much, and those from the blank were mostly more negative than the measured ones.", "threshold_shift_of_all_cells_V": {"mean": -0.718, "standard_error": 0.073, "cells": 128, "mean_from_the_stack_with_no_layer": -0.453}, "r2SCAN": {"vacuum_step_hafnia_less_silica_eV": 0.501, "slab_gap_eV": 1.443, "highest_filled_state_shares": {"O": 0.7, "Si": 0.01, "Hf": 0.03, "Pb": 0.26, "Ta": 0.0}, "lowest_empty_state_shares": {"O": 0.45, "Si": 0.54, "Hf": 0.0, "Pb": 0.0, "Ta": 0.0}, "threshold_shift_V": -1.916, "largest_force_left_eV_per_angstrom": 0.762, "dopants": {"Pb": {"effective_coordination_number": 3.18, "oxygen_bond_angstrom": 2.328, "share_of_its_oxygens_on_Si": 0.53, "share_of_its_oxygens_on_Hf": 0.4}, "Ta": {"effective_coordination_number": 4.77, "oxygen_bond_angstrom": 1.923, "share_of_its_oxygens_on_Si": 0.22, "share_of_its_oxygens_on_Hf": 0.44}}, "Si_O_Si_bridges": 41, "oxygens_on_one_Si": 13, "O_O_bonds": 0}, "structure_from_the_learned_potentials": {"cell_angstrom": [10.5, 10.5, 30.0], "elements": "O O O O O Si Si O Si Si Si O Si Si O O O Si O Si Si O O Si Si Si O O O O O Si O O O O O O O O Si O O O Si O O O O O O O O Si O O O Si Si O Si Si Si O Si O Si O O O O O Hf O O O Hf O Hf O O O O O O O Hf O O O Hf Hf O O O O Hf O O O O O O Hf Hf O Hf O Hf O O Hf O O Hf Hf O O Hf O Hf O Hf O Hf O Hf O O Hf O Hf O O Hf O O O O O O O Hf Hf Pb O O O Pb O O O Pb Pb Pb O O Pb Ta O O Ta O", "tags": "1010110000001111001011010011000100110011101000010101110010110100101101102112222212121122122122212121111111122221112221122112111222121212212112111111111111111111111", "positions_angstrom": [[9.614, 8.155, 11.891], [6.463, 9.793, 5.404], [9.912, 5.721, 12.64], [7.145, 3.904, 5.785], [7.45, 4.494, 12.312], [9.203, 0.806, 9.104], [5.062, 9.721, 6.242], [4.737, 3.018, 6.328], [2.286, 0.317, 6.322], [1.471, 7.931, 7.591], [6.609, 5.971, 8.677], [3.157, 4.156, 8.058], [1.934, 8.528, 10.689], [0.229, 7.153, 12.598], [1.396, 8.123, 9.2], [1.195, 9.809, 16.417], [5.326, 6.929, 8.303], [5.747, 4.28, 6.52], [1.094, 9.769, 11.343], [3.699, 2.698, 7.518], [9.955, 9.729, 11.56], [3.502, 8.996, 10.597], [3.79, 0.089, 5.686], [6.085, 4.954, 11.532], [8.681, 3.822, 6.353], [6.807, 9.943, 8.671], [9.443, 10.016, 10.015], [2.69, 9.419, 18.847], [4.597, 8.189, 6.132], [6.177, 4.528, 8.071], [0.676, 4.201, 8.697], [4.394, 2.373, 10.331], [8.748, 3.639, 7.973], [8.982, 10.395, 5.465], [0.612, 7.51, 14.085], [6.672, 5.82, 10.261], [1.889, 9.407, 7.034], [8.011, 6.479, 7.957], [9.795, 2.134, 9.843], [7.577, 0.873, 8.953], [2.12, 3.862, 9.22], [4.516, 2.015, 8.737], [3.55, 4.972, 16.138], [9.978, 0.842, 7.681], [9.97, 1.032, 6.065], [5.452, 10.163, 7.781], [8.366, 7.775, 5.642], [2.748, 3.024, 10.408], [2.732, 6.909, 7.339], [9.229, 0.128, 12.641], [0.962, 0.732, 5.458], [1.924, 4.24, 18.151], [5.289, 3.58, 10.945], [2.048, 0.649, 15.971], [9.45, 2.54, 5.706], [2.49, 1.681, 7.195], [4.576, 0.944, 11.047], [7.912, 9.303, 5.983], [4.863, 9.782, 11.059], [6.169, 9.411, 10.069], [9.066, 6.73, 6.697], [9.075, 4.441, 12.107], [4.341, 6.862, 6.993], [4.889, 5.607, 6.088], [3.429, 4.095, 17.467], [9.337, 5.275, 6.015], [9.677, 3.633, 9.269], [5.436, 2.982, 14.839], [0.046, 7.358, 7.027], [1.559, 7.206, 11.595], [9.276, 4.577, 10.467], [7.828, 9.237, 7.617], [9.66, 9.417, 23.056], [0.906, 7.914, 19.957], [9.393, 1.651, 18.137], [0.273, 0.668, 22.776], [6.991, 7.667, 24.147], [5.84, 2.417, 24.586], [4.4, 2.416, 23.066], [3.032, 9.409, 24.529], [9.129, 9.396, 20.915], [0.588, 5.918, 24.592], [9.304, 2.465, 20.902], [5.84, 5.921, 24.586], [8.885, 7.03, 18.716], [4.313, 0.758, 19.138], [6.992, 4.168, 24.152], [3.031, 5.912, 24.54], [3.966, 9.329, 20.958], [0.273, 4.166, 22.779], [9.657, 2.418, 23.059], [2.842, 7.542, 20.475], [2.995, 0.666, 22.581], [5.52, 4.166, 22.77], [3.032, 2.408, 24.545], [4.129, 7.365, 18.901], [9.659, 5.918, 23.055], [4.58, 2.683, 20.803], [0.588, 2.415, 24.596], [7.003, 1.076, 19.87], [6.719, 3.862, 19.285], [6.457, 1.612, 17.402], [9.564, 5.945, 20.939], [4.816, 9.287, 18.838], [0.281, 6.091, 19.118], [4.254, 5.94, 20.996], [0.724, 9.127, 18.268], [5.522, 7.664, 22.761], [4.403, 5.914, 23.066], [2.998, 7.654, 22.58], [8.279, 2.421, 24.524], [8.225, 7.636, 20.511], [10.436, 3.58, 15.894], [1.791, 5.691, 20.423], [1.74, 7.663, 24.165], [1.738, 4.162, 24.172], [8.248, 4.167, 22.567], [0.666, 0.174, 19.751], [5.663, 5.997, 19.279], [8.248, 0.672, 22.567], [6.989, 0.668, 24.149], [7.064, 5.906, 20.7], [2.581, 0.579, 20.3], [8.279, 9.418, 24.517], [3.0, 4.086, 20.455], [9.124, 9.56, 18.06], [9.085, 0.703, 19.865], [2.996, 4.155, 22.588], [0.589, 9.415, 24.593], [4.405, 9.414, 23.058], [8.356, 8.248, 15.662], [1.74, 0.664, 24.167], [0.732, 7.184, 17.479], [0.276, 7.668, 22.771], [8.393, 4.25, 20.405], [5.84, 9.417, 24.579], [8.28, 5.921, 24.519], [6.463, 6.376, 17.461], [8.25, 7.665, 22.564], [6.542, 8.247, 19.547], [1.944, 2.445, 20.289], [5.518, 0.668, 22.764], [0.309, 2.937, 17.661], [7.518, 8.14, 17.452], [1.106, 3.24, 14.068], [9.536, 3.102, 12.833], [5.357, 9.388, 12.516], [1.776, 1.668, 17.21], [5.507, 5.19, 15.251], [6.74, 0.598, 14.827], [9.76, 4.346, 18.874], [4.218, 4.63, 18.83], [7.526, 1.54, 12.895], [9.223, 0.03, 15.842], [6.733, 7.858, 13.175], [4.312, 2.73, 17.374], [1.334, 1.165, 14.62], [10.013, 6.458, 15.674], [5.387, 1.442, 15.865], [5.305, 5.922, 12.518], [5.911, 9.334, 17.208], [5.726, 2.174, 19.142], [3.69, 0.503, 15.777]]}, "structure_after_r2SCAN": {"cell_angstrom": [10.5, 10.5, 30.0], "elements": "O O O O O Si Si O Si Si Si O Si Si O O O Si O Si Si O O Si Si Si O O O O O Si O O O O O O O O Si O O O Si O O O O O O O O Si O O O Si Si O Si Si Si O Si O Si O O O O O Hf O O O Hf O Hf O O O O O O O Hf O O O Hf Hf O O O O Hf O O O O O O Hf Hf O Hf O Hf O O Hf O O Hf Hf O O Hf O Hf O Hf O Hf O Hf O O Hf O Hf O O Hf O O O O O O O Hf Hf Pb O O O Pb O O O Pb Pb Pb O O Pb Ta O O Ta O", "tags": "1010110000001111001011010011000100110011101000010101110010110100101101102112222212121122122122212121111111122221112221122112111222121212212112111111111111111111111", "positions_angstrom": [[9.723, 7.881, 11.667], [6.463, 9.793, 5.404], [10.156, 5.522, 12.626], [7.145, 3.904, 5.785], [7.518, 4.524, 12.298], [9.24, 0.777, 9.126], [5.062, 9.721, 6.242], [4.737, 3.018, 6.328], [2.286, 0.317, 6.322], [1.471, 7.931, 7.591], [6.609, 5.971, 8.677], [3.157, 4.156, 8.058], [2.048, 8.439, 10.7], [0.383, 6.982, 12.418], [1.478, 8.185, 9.178], [1.817, 9.702, 16.204], [5.326, 6.929, 8.303], [5.747, 4.28, 6.52], [1.13, 9.593, 11.415], [3.699, 2.698, 7.518], [9.982, 9.485, 11.522], [3.612, 8.885, 10.756], [3.79, 0.089, 5.686], [6.096, 4.829, 11.509], [8.681, 3.822, 6.353], [6.807, 9.943, 8.671], [9.54, 9.987, 10.01], [3.604, 9.429, 18.492], [4.597, 8.189, 6.132], [6.177, 4.528, 8.071], [0.676, 4.201, 8.697], [4.419, 2.323, 10.328], [8.748, 3.639, 7.973], [8.982, 10.395, 5.465], [0.882, 7.517, 13.802], [6.598, 5.785, 10.263], [1.889, 9.407, 7.034], [8.011, 6.479, 7.957], [9.844, 2.118, 9.828], [7.616, 0.851, 8.98], [2.127, 3.88, 9.226], [4.516, 2.015, 8.737], [4.312, 5.199, 15.994], [9.978, 0.842, 7.681], [9.97, 1.032, 6.065], [5.452, 10.163, 7.781], [8.366, 7.775, 5.642], [2.801, 3.081, 10.405], [2.732, 6.909, 7.339], [9.102, -0.266, 12.628], [0.962, 0.732, 5.458], [2.52, 4.294, 17.773], [5.48, 3.407, 10.838], [2.654, 0.53, 15.695], [9.45, 2.54, 5.706], [2.49, 1.681, 7.195], [4.484, 0.889, 10.997], [7.912, 9.303, 5.983], [4.959, 9.769, 11.158], [6.179, 9.398, 10.046], [9.066, 6.73, 6.697], [9.132, 4.379, 12.094], [4.341, 6.862, 6.993], [4.889, 5.607, 6.088], [4.062, 4.165, 17.196], [9.337, 5.275, 6.015], [9.683, 3.614, 9.264], [6.013, 2.854, 14.488], [0.046, 7.358, 7.027], [1.68, 6.982, 11.378], [9.268, 4.55, 10.452], [7.828, 9.237, 7.617], [10.624, 9.192, 22.998], [1.982, 7.71, 19.786], [10.157, 1.514, 18.095], [1.236, 0.442, 22.719], [7.955, 7.442, 24.089], [6.804, 2.192, 24.528], [5.364, 2.19, 23.009], [3.996, 9.184, 24.471], [10.116, 9.16, 20.873], [1.552, 5.692, 24.534], [10.268, 2.268, 20.825], [6.804, 5.695, 24.528], [9.851, 6.944, 18.698], [5.277, 0.595, 19.015], [7.956, 3.943, 24.094], [3.994, 5.687, 24.482], [4.78, 9.11, 20.796], [1.237, 3.94, 22.722], [10.621, 2.192, 23.001], [3.793, 7.215, 20.453], [3.959, 0.44, 22.523], [6.484, 3.94, 22.712], [3.995, 2.182, 24.487], [5.019, 7.149, 18.84], [10.622, 5.692, 22.997], [5.562, 2.457, 20.758], [1.552, 2.189, 24.538], [7.977, 0.761, 19.814], [7.602, 3.634, 19.271], [7.014, 1.689, 17.265], [10.509, 5.739, 20.867], [5.692, 9.066, 18.708], [1.212, 5.911, 18.963], [5.199, 5.653, 20.917], [1.662, 8.957, 18.104], [6.486, 7.438, 22.703], [5.367, 5.688, 23.008], [3.962, 7.428, 22.523], [9.243, 2.196, 24.466], [9.101, 7.446, 20.465], [10.714, 3.205, 15.745], [2.728, 5.394, 20.256], [2.704, 7.437, 24.108], [2.702, 3.937, 24.114], [9.212, 3.942, 22.509], [1.595, -0.03, 19.652], [6.538, 5.672, 19.151], [9.212, 0.446, 22.509], [7.953, 0.443, 24.092], [7.977, 5.705, 20.558], [3.507, 0.325, 20.139], [9.243, 9.193, 24.459], [3.973, 3.828, 20.425], [10.006, 9.451, 18.086], [10.075, 0.454, 19.87], [3.959, 3.93, 22.53], [1.553, 9.19, 24.535], [5.369, 9.188, 23.0], [9.184, 8.09, 15.68], [2.704, 0.438, 24.11], [1.584, 7.06, 17.336], [1.24, 7.443, 22.714], [9.324, 4.07, 20.36], [6.804, 9.192, 24.522], [9.244, 5.696, 24.461], [7.436, 6.188, 17.497], [9.214, 7.44, 22.506], [7.461, 8.166, 19.512], [2.953, 2.225, 20.062], [6.482, 0.442, 22.707], [0.963, 2.856, 17.477], [8.429, 7.951, 17.473], [1.297, 3.071, 13.85], [9.548, 2.974, 12.732], [5.651, 9.67, 12.57], [2.318, 1.551, 16.919], [6.057, 5.172, 14.712], [7.232, 0.52, 14.724], [10.532, 4.25, 18.75], [4.971, 4.36, 18.626], [7.561, 1.539, 12.73], [9.937, 0.252, 16.148], [7.32, 8.913, 14.02], [4.644, 2.698, 16.807], [1.984, 1.057, 14.323], [10.748, 6.401, 15.541], [5.8, 1.535, 15.762], [5.067, 5.376, 12.557], [6.803, 9.103, 17.095], [6.736, 1.897, 19.186], [4.293, 0.348, 15.538]]}, "run_times": ["melt and quench of 2 cells with the learned potential PET-MAD, 64 runs (163 atoms): 2,686 to 6,185 s each on 4 vCPUs (AMD EPYC).", "r²SCAN relaxation, 128 runs (163 atoms): 104 to 767 s each on 16 vCPUs (AMD EPYC, Intel Xeon).", "HSE06 single point, 4 runs (163 atoms): 394 to 766 s each on 16 vCPUs (AMD EPYC, Intel Xeon)."]}